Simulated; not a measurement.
{"formula": "Cu2ZnGeS4", "space_group": "I-42m", "property": "band gap's change with temperature", "method": {"name": "the non-adiabatic theory of Allen, Heine and Cardona, with r²SCAN's electrons and harmonic phonons from displaced atoms in a supercell, and a learned potential's thermal expansion", "program": "VASP 6.6.1, with our DFT code for the Born charges, the electronic permittivity and the expansion's effect on the gap; UPET 0.3.1 for the learned potentials; phonopy 4.13.0 to test the phonons; and our own scripts for the force constants, the longest polar waves, Fröhlich's estimate and the expansion", "known_error": "In our tests on tetrahedral group IV, III–V and II–VI semiconductors, 12 slopes near 300 K were typically 12% off measurement, mostly too gentle, and 15 zero-point shifts 40% off (most against the values in Miglio et al., arXiv:2011.12765), mostly too large in size, but other crystals may err far more: in LiH the method missed nearly all of the gap's measured fall from 0 to 300 K."}, "notes": ["Each shift, and each change of the cell, is from the static crystal, whose atoms are at rest. A band edge's shift is positive upward in energy. The edges' wave vectors are the ground state's, and a real or warm crystal may order its valleys otherwise. Excitons, spin–orbit coupling and the phonons' anharmonicity are left out.", "The thermal expansion is by the quasi-harmonic approximation to first order, in the learned potential PET-OMAD, on a structure that the potential relaxed and DFT didn't. Its strains are put on the cell that is given, and DFT gives their effect on the gap.", "Such potentials' expansions are typically 10 to 20% off measurement, and sometimes far more, and they often err on which axis expands more.", "The phonons were calculated in one supercell, of 64 atoms and with one wave vector for its electrons, and interpolated to a mesh of 16×16×16, with a correction for longer polar waves.", "The interpolation has the atoms' dipoles but not their quadrupoles, which overstates the piezoelectric coupling to sound, and can steepen the gap's fall by a few hundredths of a meV/K.", "The real gap of some compounds of Cu widens with warming. If this is such a crystal, even the slope's sign may be wrong. After our tests, and with our DFT code, this method gave PbTe +0.03 meV/K in all and −0.08 at a fixed lattice, against a measured +0.3 to +0.5 (quoted in arXiv:1809.02643).", "Fröhlich's binding, αħω, is what the field of the polar phonons alone would give a carrier at its band edge, and is only for comparison. Its mass is the square of the mean of √m over directions and over the edge's bands, a polar phonon's energy from the edge.", "The gap at 300 K is the ground state's gap plus the shift, so it has that gap's error.", "The remaining notes are on the crystal's structure and ground state.", "r²SCAN puts Cu's and Ag's filled d levels too high, so such a compound's gap is typically 0.6 to 1.1 eV too narrow, and can close."], "structure": {"cell": {"a": 5.28, "c": 10.626}, "sites": [["Cu", "4d", 0, 0.5, 0.25], ["Zn", "2a", 0, 0, 0], ["Ge", "2b", 0, 0, 0.5], ["S", "8i", 0.2422, 0.2422, 0.373]], "relaxed_in": "r²SCAN", "starting_structure": "a calculated one from the Materials Project"}, "values": {"slope_at_300_K_meV_per_K": -0.28, "zero_point_shift_meV": -89, "shift_at_300_K_meV": -133, "change_from_0_to_300_K_meV": -44, "band_gap_at_300_K_in_r²SCAN_eV": 0.64, "by_vibrations_at_a_fixed_lattice": {"slope_at_300_K_meV_per_K": -0.17, "zero_point_shift_meV": -61, "shift_at_300_K_meV": -87}, "by_thermal_expansion": {"slope_at_300_K_meV_per_K": -0.11, "zero_point_shift_meV": -28, "shift_at_300_K_meV": -46}, "valence_edge_at_a_fixed_lattice": {"at": "Γ", "slope_at_300_K_meV_per_K": -0.02, "zero_point_shift_meV": 15, "shift_at_300_K_meV": 5}, "conduction_edge_at_a_fixed_lattice": {"at": "Γ", "slope_at_300_K_meV_per_K": -0.2, "zero_point_shift_meV": -46, "shift_at_300_K_meV": -82}, "frohlich_coupling": {"hole": 0.46, "electron": 0.23}, "frohlich_binding_meV": {"hole": 17, "electron": 8}, "frohlich_mass_m_e": {"hole": 0.68, "electron": 0.18}, "mean_electronic_permittivity": 8.1, "mean_static_permittivity": 10.5, "mean_polar_phonon_meV": 36, "mean_phonon_meV": 26, "rms_displacement_along_one_axis_pm": {"S": {"0 K": 4.9, "300 K": 8.8}, "Cu": {"0 K": 5.2, "300 K": 11.6}, "Zn": {"0 K": 4.8, "300 K": 10.3}, "Ge": {"0 K": 4.0, "300 K": 8.2}}, "volume_change_in_a_learned_potential_percent": {"0 K": 0.62, "300 K": 0.96}, "axes_change_at_300_K_in_a_learned_potential_percent": {"a": 0.49, "c": -0.03}}, "measured": ["Measured: band gap 2.25 eV (stannite, 300 K, direct).", "Measured on Cu2ZnGeS4 (phase not stated): electronic permittivity 6.3 (Sellmeier extrapolation to infinite wavelength, spectroscopic ellipsometry)."], "ground_state": {"method": "r²SCAN", "program": "our DFT code", "energy_above_hull_meV_per_atom": 0, "band_gap_eV": 0.78, "magnetic_order": "none"}, "notes_on_the_results": {"notes": ["A second learned potential, PET-MAD, gives its own expansion, likewise of a structure that it relaxed, which moves the gap by −29 meV at 0 K and −50 meV at 300 K, with a slope of −0.123 meV/K.", "Halving that mesh moves the shifts at 0 and 300 K by 7 and 3 meV, and the slope by 0.02 meV/K.", "In VASP's runs for the vibrations, the gap between the wave vectors of the ground state's edges is 0.78 eV before any shift."]}, "run_times": {"this_property": ["Our DFT code, r²SCAN single point, 8 runs (8 atoms, 245 k-points): 6 to 10 s each on 4 vCPUs (AMD EPYC), summing to 63 s.", "Our DFT code, r²SCAN DFPT permittivity and Born charges with their ground state (8 atoms, 245 k-points, 2,400-point k-mesh for the field's response in a reduced basis): 5.5 min on 16 vCPUs (AMD EPYC).", "The learned potential PET-OMAD, relaxation, and quasi-harmonic phonons in supercells (8-atom unit cell): 2.2 min on 4 vCPUs (AMD EPYC).", "Our DFT code, r²SCAN single point with band energies, 8 runs (8 atoms, 147 k-points): from 7 s to 12 s (both of those: bands at 40 k-points) on 4 vCPUs (AMD EPYC), summing to 69 s.", "The learned potential PET-MAD, relaxation, and quasi-harmonic phonons in supercells (8-atom unit cell): 3.5 min on 4 vCPUs (AMD EPYC)."]}}